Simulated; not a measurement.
{"fragment": "Ni(CH2CHCH2)Cp", "formula": "NiC8H10", "covered_by": "(Cp)*, 3 in the cell, or 1.9 a nm²", "abbreviations": {"Cp": "cyclopentadienyl, C5H5"}, "face": "NiSi(111)", "about": "Part of a network of reactions for the thermal atomic layer deposition of NiSi on itself. The slab was cut from the crystal at rev-vdW-DF2's lattice (a = 5.156, b = 3.364, c = 5.600 Å), and is 8.2 Å thick, with its lowest 57% of atoms held and Ni and Si outermost. In rev-vdW-DF2 it had the lowest surface energy, by only 1 to 3%, of 39 endings of 9 low-index faces that aren't polar, each in its smallest cell, at chemical potentials midway between those of the film's equilibria with its two neighbouring solids. In rev-vdW-DF2's tests of this slab with Cl, CO and an adatom, a finer k-mesh than the energies' moved an energy of adsorption by up to 0.01 eV (0.8%), a wider cell (where the site was the same) by 0.009 eV (0.7%), and more held layers by 0.03 eV (2.3%), where the percentages are of those energies' mean size.", "method": "Plane-wave PAW DFT in our DFT code. rev-vdW-DF2 made the structures and vibrations, from starts that learned potentials proposed, and r²SCAN+rVV10, optB88-vdW and RPBE are single points on those structures. optB88-vdW is close kin to rev-vdW-DF2, so their agreement shows little. RPBE has no dispersion, so it binds large fragments too weakly, to the slab and to each other. A star marks what is adsorbed. Energies are electronic, with no zero-point energy unless they say so. PET-MAD ran with D3 dispersion. The slab is Ni56Si64, with its lowest 68 atoms held, in a cell of 1.54 nm² by 27.5 Å, with a dipole correction. Its k-mesh is 2×2 shifted for structures and 3×3 shifted for energies, which are extrapolated from a Gaussian smearing of 0.2 eV. Each energy had a search for lower electronic states. rev-vdW-DF2's also tested for a magnet, and the other methods have spin only where it found one. In a bond or a structure the slab's atoms are marked (s) and the layer's (l), and z is from the slab's highest atom under the layer alone. Atoms count as bonded within 1.22 times the sum of their covalent radii plus 0.1 Å, and hollows of different stacking aren't told apart. Wavenumbers are with the slab held still, so by the reduced mass the stretch of a bond to one of its atoms is too low, by up to about half where that atom is much the lighter. The layer is held still too, so the stretch of a heavy atom's bond to one of its light atoms can be several times too low. The layer's copies are spectators, and whatever the equation names is added to them. Every structure has that same count, which stay whole on the slab but are arranged anew, and its energy is taken against the layer alone, as its own search arranged it, which needn't be the lowest way. What is added can squeeze the spectators into the rest of a small cell, which can cost more than on a wide face at this coverage. Only a metal atom that is added, bare or in a complex, may bond to spectators, and not if one of its ligands is their like. Any other bond to one counts as another species, and so as another step. Whether such a layer would form, or last at a process's temperature, isn't tested here.", "the_layer_alone_in_rev-vdW-DF2": {"copies_by_their_bonds": {"C to 1 Si (×3)": 3}}, "known_errors": ["Against 9 binding energies of H, O and small molecules on Ru, Rh and Ir, derived from measurements, the mean absolute error was 0.33 eV (29% of the mean size) in rev-vdW-DF2, 0.49 (43%) in r²SCAN+rVV10, 0.33 (29%) in optB88-vdW and 0.29 (25%) in RPBE. In rev-vdW-DF2, all of them were too strong. RPBE's error is mostly that of NH₃ and two alkanes, which it binds too weakly or not at all. In rev-vdW-DF2, 7 differences between them of over 0.2 eV (0.61 on average) were 25% off, and 100% had the right sign. So rev-vdW-DF2 missed our pass mark (0.2 eV and 25%, with differences under 50% off and 85% right in sign). Trends between faces are barely tested. No measured case had a halogen, a precursor or a large ligand, or was on Mo or a compound.", "In all 26 whole reactions that were checked against tabulated enthalpies (of metal halides, carbonyls and RuO₄), all four methods put the way from the gaseous precursor to the film too far uphill, by a mean 1.6 to 1.9 eV a molecule (47% to 57% of the mean size). Their spread doesn't show this error, and how it's shared among the steps is unknown.", "That check is of clean faces. Among spectators only two values were checked, water's binding among O on Ru and CO's barrier to burning among O on Rh (with 0.44 of a layer, against the measured 0.5), and the mean absolute error was 0.18 eV (20% of the mean size) in rev-vdW-DF2, 0.33 (37%) in r²SCAN+rVV10, 0.18 (21%) in optB88-vdW and 0.27 (30%) in RPBE. These are too few for a pass.", "A lower arrangement may exist. A fragment that is no step's reactant has seldom had such a start.", "Of 161 random states and tops on covered faces, a search twice as long from another seed found one lower by over 0.1 eV for 29 (18%), by 1.12 eV at most, and only a higher one for 25. It found one for 1 of the 2 that had none.", "In 14 random cases with no spin in the narrower cells, VASP's r²SCAN+rVV10 gave the saddles' heights over their two ends within 0.008 eV of this program's on average (1.0% of their mean size), and 0.04 eV at worst."], "search": "The learned potential PET-MAD relaxed 112 starts, and then 64 changes to the lowest. The starts brought the free molecule down onto the layer or into a hole in it, or took its poses from the clean face, so a lower form may lie behind a barrier. Some were set aside, as it broke up (1 start). Another learned potential relaxed the lowest again. DFT relaxed 4 of the proposed structures.", "reaction": "Ni(CH2CHCH2)Cp(g) → Ni(CH2CHCH2)(Cp)*", "its_energy_eV": {"covered": {"rev-vdW-DF2": -1.98, "r²SCAN+rVV10": -2.18, "optB88-vdW": -2.17, "RPBE": -0.22, "range": "1.96 eV, 120% of their mean size (0.20 eV without RPBE)", "signs": "agree"}, "clean": {"rev-vdW-DF2": -1.93, "r²SCAN+rVV10": -2.15, "optB88-vdW": -2.04, "RPBE": -0.57}}, "rise_from_the_clean_face_eV": {"rev-vdW-DF2": -0.05, "r²SCAN+rVV10": -0.03, "optB88-vdW": -0.12, "RPBE": 0.36, "range": "0.48 eV, 343% of their mean size (0.09 eV without RPBE)", "signs": "differ, but only by RPBE's"}, "entrance": "PET-MAD pressed the molecule through the layer onto the slab and lifted it off in several ways, and DFT relaxed only the highest point of the lowest one or two, with the height of its centre held and springs that keep its bonds from stretching far, which can raise it. A point whose layer then moved by over 0.8 Å is passed over, so the easiest way in may be lower. It lay 4.2 Å from the slab, and at -0.37 eV against the free molecule in rev-vdW-DF2. So no clear barrier over the gas was seen, but the potential may hide one further in. The layer moved by up to 0.6 Å in that relaxation, so a point further in may lie higher.", "in_rev-vdW-DF2": {"bonded": "Ni to 1 Si; C to 1 Si", "bonded_on_the_clean_face": "Ni to 1 Si; C to 1 Si", "bonds_to_the_slab_Å": {"Ni1–Si(s)": [2.31], "C2–Si(s)": [1.94]}, "own_bonds_Å": {"Ni1–C5": 2.06, "C2–C5": 1.5, "Ni1–C7": 1.99, "C5–C7": 1.41, "Ni1–C10": 2.22, "Ni1–C12": 2.25, "C10–C12": 1.42, "Ni1–C14": 2.17, "C12–C14": 1.43, "Ni1–C16": 2.08, "C14–C16": 1.42, "Ni1–C18": 2.1, "C10–C18": 1.42, "C16–C18": 1.44}, "bader_charge_e": -0.73, "bader_charges_e": {"Ni1": 0.32, "C2": -0.6, "C5": -0.08, "C7": -0.14, "C10": -0.09, "C12": -0.09, "C14": -0.1, "C16": -0.13, "C18": -0.13}, "work_function_eV": {"the_layer_alone": 3.72, "with_it": 3.57}, "to_the_nearest_spectators_Å": ["H3–H(l) 2.10", "H19–H(l) 2.17", "H15–H(l) 2.21"], "structure_Å": "Ni1 0.00 0.00 2.32; C2 -3.06 0.16 1.75; H3 -3.51 -0.74 2.20; H4 -3.85 0.93 1.73; C5 -1.94 0.61 2.64; H6 -2.09 0.32 3.69; C7 -1.05 1.69 2.44; H8 -0.64 2.21 3.32; H9 -1.07 2.29 1.53; C10 1.49 0.19 3.96; H11 1.91 1.13 4.31; C12 0.35 -0.47 4.49; H13 -0.26 -0.10 5.31; C14 0.10 -1.65 3.73; H15 -0.70 -2.36 3.90; C16 1.10 -1.73 2.72; H17 1.21 -2.52 1.98; C18 1.95 -0.57 2.85; H19 2.80 -0.35 2.20; Si(s) 0.58 0.42 0.13; Si(s) -2.72 -0.41 -0.07; H(l) -5.39 -1.65 2.44; H(l) 3.62 1.52 2.93; H(l) -0.69 -3.97 2.38"}, "notes": ["Some of the clean face's values are from a cell of another width."], "run_times": ["a search for a fragment's layers with the learned potential PET-MAD (200 atoms): 3,803 s on 16 vCPUs (AMD EPYC).", "anneals by molecular dynamics, and relaxations with a learned potential, and not DFT (150 atoms): 98 s on one shared H100.", "relaxations with a learned potential, and not DFT, 2 runs (150 to 169 atoms): 1 to 2 s each on one shared H100.", "rev-vdW-DF2 relaxation of a slab in our DFT code, 8 runs (150 to 169 atoms): 101 to 1,895 s each on 16 vCPUs (AMD EPYC, Intel Xeon).", "rev-vdW-DF2 single point on a slab in our DFT code, with a search for lower electronic states, 5 runs (150 to 169 atoms): 87 to 1,514 s each on 16 vCPUs (AMD EPYC, Intel Xeon).", "a search for a fragment's poses with the learned potential PET-MAD (139 atoms): 1,915 s on 16 vCPUs (Intel Xeon).", "a search for a fragment's poses among spectators with the learned potential PET-MAD (169 atoms): 4,099 s on 16 vCPUs (Intel Xeon).", "r²SCAN+rVV10 single point on a slab in our DFT code, with a search for lower electronic states, 4 runs (150 to 169 atoms): 307 to 951 s each on 16 vCPUs (AMD EPYC, Intel Xeon).", "optB88-vdW single point on a slab in our DFT code, with a search for lower electronic states, 4 runs (150 to 169 atoms): 88 to 286 s each on 16 vCPUs (AMD EPYC, Intel Xeon).", "RPBE single point on a slab in our DFT code, with a search for lower electronic states, 4 runs (150 to 169 atoms): 64 to 97 s each on 16 vCPUs (AMD EPYC, Intel Xeon).", "rev-vdW-DF2 force constants of an adsorbate by finite differences in our DFT code, 4 runs (169 atoms): 794 to 2,248 s each on 16 vCPUs (AMD EPYC, Intel Xeon).", "rev-vdW-DF2 relaxation with a molecule's height held in our DFT code, with the learned potential PET-MAD choosing the steps, 2 runs (169 atoms): 467 to 632 s each on 16 vCPUs (AMD EPYC, Intel Xeon).", "a run of our DFT code that needed more memory (169 atoms): 1,515 s on 16 vCPUs (Intel Xeon).", "rev-vdW-DF2 single point on a slab in our DFT code, with a search for lower electronic states (169 atoms): 308 s on 32 vCPUs (AMD EPYC)."]}